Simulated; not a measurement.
{"fragment": "Ru(CO)4", "formula": "RuC4O4", "covered_by": "CO*, 4 in the cell, or 4.1 a nm²", "face": "CsCl-type RuSi(110)", "about": "Part of a network of reactions for the thermal atomic layer deposition of RuSi on itself. The slab was cut from the crystal at rev-vdW-DF2's lattice (a = 2.931 Å), and is 6.3 Å thick, with its lowest 50% of atoms held and Ru and Si outermost. In rev-vdW-DF2 it had the lowest surface energy of 8 endings of 5 low-index faces that aren't polar, each in its smallest cell, at chemical potentials midway between those of the film's equilibria with its two neighbouring solids. In rev-vdW-DF2's tests of this slab with Cl, CO and an adatom, a finer k-mesh than the energies' moved an energy of adsorption by up to 0.03 eV (1.5%), a wider cell (where the site was the same) by 0.02 eV (1.1%), and more held layers by 0.04 eV (2.2%), where the percentages are of those energies' mean size. The film is taken to be this form of the crystal, though it may grow in another, or be amorphous.", "method": "Plane-wave PAW DFT in our DFT code. rev-vdW-DF2 made the structures and vibrations, from starts that learned potentials proposed, and r²SCAN+rVV10, optB88-vdW and RPBE are single points on those structures. optB88-vdW is close kin to rev-vdW-DF2, so their agreement shows little. RPBE has no dispersion, so it binds large fragments too weakly, to the slab and to each other. A star marks what is adsorbed. Energies are electronic, with no zero-point energy unless they say so. PET-MAD ran with D3 dispersion. The slab is Ru32Si32, with its lowest 32 atoms held, in a cell of 0.97 nm² by 25 Å, with a dipole correction. Its k-mesh is 2×2 shifted for structures and 3×3 for energies, which are extrapolated from a Gaussian smearing of 0.2 eV. Each energy had a search for lower electronic states. rev-vdW-DF2's also tested for a magnet, and the other methods have spin only where it found one. In a bond or a structure the slab's atoms are marked (s) and the layer's (l), and z is from the slab's highest atom under the layer alone. Atoms count as bonded within 1.22 times the sum of their covalent radii plus 0.1 Å, and hollows of different stacking aren't told apart. Wavenumbers are with the slab held still, so by the reduced mass the stretch of a bond to one of its atoms is too low, by up to about half where that atom is much the lighter. The layer is held still too, so the stretch of a heavy atom's bond to one of its light atoms can be several times too low. The layer's copies are spectators, and whatever the equation names is added to them. Every structure has that same count, which stay whole on the slab but are arranged anew, and its energy is taken against the layer alone, as its own search arranged it, which needn't be the lowest way. What is added can squeeze the spectators into the rest of a small cell, which can cost more than on a wide face at this coverage. Only a metal atom that is added, bare or in a complex, may bond to spectators, and not if one of its ligands is their like. Any other bond to one counts as another species, and so as another step. Whether such a layer would form, or last at a process's temperature, isn't tested here.", "the_layer_alone_in_rev-vdW-DF2": {"copies_by_their_bonds": {"C to 1 Ru": 4}}, "known_errors": ["Against 9 binding energies of H, O and small molecules on Ru, Rh and Ir, derived from measurements, the mean absolute error was 0.33 eV (29% of the mean size) in rev-vdW-DF2, 0.49 (43%) in r²SCAN+rVV10, 0.33 (29%) in optB88-vdW and 0.29 (25%) in RPBE. In rev-vdW-DF2, all of them were too strong. RPBE's error is mostly that of NH₃ and two alkanes, which it binds too weakly or not at all. In rev-vdW-DF2, 7 differences between them of over 0.2 eV (0.61 on average) were 25% off, and 100% had the right sign. So rev-vdW-DF2 missed our pass mark (0.2 eV and 25%, with differences under 50% off and 85% right in sign). Trends between faces are barely tested. No measured case had a halogen, a precursor or a large ligand, or was on Mo or a compound.", "In all 26 whole reactions that were checked against tabulated enthalpies (of metal halides, carbonyls and RuO₄), all four methods put the way from the gaseous precursor to the film too far uphill, by a mean 1.6 to 1.9 eV a molecule (47% to 57% of the mean size). Their spread doesn't show this error, and how it's shared among the steps is unknown.", "That check is of clean faces. Among spectators only two values were checked, water's binding among O on Ru and CO's barrier to burning among O on Rh (with 0.44 of a layer, against the measured 0.5), and the mean absolute error was 0.18 eV (20% of the mean size) in rev-vdW-DF2, 0.33 (37%) in r²SCAN+rVV10, 0.18 (21%) in optB88-vdW and 0.27 (30%) in RPBE. These are too few for a pass.", "A lower arrangement may exist. A fragment that is no step's reactant has seldom had such a start.", "Of 161 random states and tops on covered faces, a search twice as long from another seed found one lower by over 0.1 eV for 29 (18%), by 1.12 eV at most, and only a higher one for 25. It found one for 1 of the 2 that had none.", "In 14 random cases with no spin in the narrower cells, VASP's r²SCAN+rVV10 gave the saddles' heights over their two ends within 0.008 eV of this program's on average (1.0% of their mean size), and 0.04 eV at worst."], "search": "The learned potential PET-MAD relaxed 56 starts, and then 32 changes to the lowest. The starts brought the free molecule down onto the layer or into a hole in it, or took its poses from the clean face, so a lower form may lie behind a barrier. Some were set aside, as it broke up (14 starts). Another learned potential relaxed the lowest again. DFT relaxed 5 of the proposed structures.", "reaction": "Ru(CO)4(g) → Ru(CO)4*", "its_energy_eV": {"covered": {"rev-vdW-DF2": -3.11, "r²SCAN+rVV10": -3.56, "optB88-vdW": -3.0, "RPBE": -1.14, "range": "2.42 eV, 90% of their mean size (0.56 eV without RPBE)", "signs": "agree"}, "clean": {"rev-vdW-DF2": -3.34, "r²SCAN+rVV10": -3.69, "optB88-vdW": -3.24, "RPBE": -1.85}}, "rise_from_the_clean_face_eV": {"rev-vdW-DF2": 0.23, "r²SCAN+rVV10": 0.13, "optB88-vdW": 0.24, "RPBE": 0.71, "range": "0.58 eV, 177% of their mean size (0.11 eV without RPBE)", "signs": "agree"}, "entrance": "PET-MAD pressed the molecule through the layer onto the slab and lifted it off in several ways, and DFT relaxed only the highest point of the lowest one or two, with the height of its centre held and springs that keep its bonds from stretching far, which can raise it. A point whose layer then moved by over 0.8 Å is passed over, so the easiest way in may be lower. It lay 3.6 Å from the slab, and at -0.21 eV against the free molecule in rev-vdW-DF2. So no clear barrier over the gas was seen, but the potential may hide one further in. The layer moved by up to 0.3 Å in that relaxation, so a point further in may lie higher.", "in_rev-vdW-DF2": {"bonded": "Ru to 2 Ru and 2 Si; C to 1 Ru (×2)", "bonded_on_the_clean_face": "Ru to 2 Ru and 2 Si; C to 1 Ru (×2)", "bonds_to_the_slab_Å": {"Ru1–Si(s)": [2.46, 2.46], "Ru1–Ru(s)": [2.89, 2.89], "C4–Ru(s)": [2.09], "C6–Ru(s)": [2.09]}, "own_bonds_Å": {"Ru1–C2": 1.94, "C2–O3": 1.15, "Ru1–C4": 2.13, "C4–O5": 1.17, "Ru1–C6": 2.14, "C6–O7": 1.17, "Ru1–C8": 1.94, "C8–O9": 1.15}, "bader_charge_e": -0.47, "bader_charges_e": {"Ru1": 0.4, "C2": 0.95, "O3": -1.09, "C4": 0.79, "O5": -1.09, "C6": 0.79, "O7": -1.09, "C8": 0.95, "O9": -1.09}, "work_function_eV": {"the_layer_alone": 5.64, "with_it": 5.85}, "wavenumbers_cm-1": "43 62 86 86 95 105 105 130 169 189 205 288 353 354 388 393 410 416 427 476 481 512 530 1822 1843 1994 2030", "to_the_nearest_spectators_Å": ["C6–C(l) 3.05", "C4–C(l) 3.05", "O5–C(l) 3.48"], "structure_Å": "Ru1 0.00 0.00 1.69; C2 0.98 1.11 2.95; O3 1.61 1.70 3.71; C4 1.74 -1.23 1.83; O5 2.38 -1.67 2.70; C6 -1.74 1.23 1.83; O7 -2.38 1.68 2.70; C8 -0.99 -1.11 2.94; O9 -1.63 -1.69 3.69; Si(s) 0.89 1.29 -0.21; Si(s) -0.89 -1.29 -0.21; Ru(s) 1.73 -1.26 -0.26; Ru(s) -1.73 1.26 -0.26; C(l) -0.14 3.83 1.69; C(l) 0.14 -3.82 1.70; C(l) 5.25 -3.38 1.71"}, "doubts": ["Some of these results are doubtful; see the notes after them."], "notes_on_the_results": {"doubts": ["On PET-MAD 14 of 56 starts of Ru(CO)4* broke up, so it may split where it reaches the slab, as most of those starts put it in a ready hole in the layer. Its state is only the lowest that stayed whole.", "On PET-MAD 27 of 112 starts of Ru(CO)4* on the clean face broke up, so it may split as it lands. Its state is only the lowest that stayed whole."]}, "run_times": ["a search for a fragment's layers with the learned potential PET-MAD (92 atoms): 1,372 s on 16 vCPUs (AMD EPYC).", "anneals by molecular dynamics, and relaxations with a learned potential, and not DFT (72 atoms): 144 s on one shared H100.", "relaxations with a learned potential, and not DFT, 2 runs (72 to 81 atoms): 2 s each on one shared H100.", "rev-vdW-DF2 relaxation of a slab in our DFT code, 10 runs (72 to 81 atoms): 53 to 520 s each on 16 vCPUs (AMD EPYC, Intel Xeon).", "rev-vdW-DF2 single point on a slab in our DFT code, with a search for lower electronic states, 7 runs (72 to 81 atoms): 17 to 663 s each on 16 vCPUs (AMD EPYC, Intel Xeon).", "a search for a fragment's poses with the learned potential PET-MAD (73 atoms): 1,102 s on 16 vCPUs (AMD EPYC).", "a search for a fragment's poses among spectators with the learned potential PET-MAD (81 atoms): 789 s on 16 vCPUs (AMD EPYC).", "r²SCAN+rVV10 single point on a slab in our DFT code, with a search for lower electronic states, 4 runs (72 to 81 atoms): 132 to 354 s each on 16 vCPUs (Intel Xeon).", "optB88-vdW single point on a slab in our DFT code, with a search for lower electronic states, 4 runs (72 to 81 atoms): 33 to 68 s each on 16 vCPUs (AMD EPYC, Intel Xeon).", "RPBE single point on a slab in our DFT code, with a search for lower electronic states, 4 runs (72 to 81 atoms): 26 to 35 s each on 16 vCPUs (AMD EPYC).", "rev-vdW-DF2 force constants of an adsorbate by finite differences in our DFT code, 2 runs (81 atoms): 405 to 471 s each on 16 vCPUs (AMD EPYC, Intel Xeon).", "rev-vdW-DF2 relaxation with a molecule's height held in our DFT code, with the learned potential PET-MAD choosing the steps, 2 runs (81 atoms): 305 to 778 s each on 16 vCPUs (Intel Xeon)."]}